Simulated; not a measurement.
{"property": "capture of carriers at a defect's level", "host": "α-quartz SiO₂", "formula": "SiO2", "space_group": "P3_221", "defect": "P on a site of Si", "symbol": "P_Si", "level": "(+1/0)", "series": ["Capture at the levels of P_Si in α-quartz SiO₂", "Capture at the (+1/0) level of P_Si in α-quartz SiO₂, alone and with a neighbouring defect", "Capture at the (+1/0) level of defects on a site of Si in α-quartz SiO₂", "Capture at the (+1/0) level of P on a cation's site, in several hosts"], "method": "Every value is calculated by DFT, and not measured, in our plane-wave PAW DFT code. Each is under its method's name: the screened hybrid HSE06; DD-r²SCAN, which is r²SCAN with a share of 1/ε∞ = 0.417 of unscreened exact exchange; the middle-range hybrid HISS; or plain r²SCAN, whose gap is too narrow. The cell has 144 sites, on r²SCAN's lattice, with one mean-value k-point and smooth cutoffs centred on 510 eV (HSE06 and HISS) and 540 eV (DD-r²SCAN and r²SCAN). Each charge's start came from a search of many sites, shapes and spins in r²SCAN and HSE06, on an earlier build, or from further HSE06 relaxations that bettered it. HSE06 relaxed those starts. To find two states that a downhill path joins, one charge's structure is then given the other charge and relaxed. Each method relaxed both states at those spins, and followed each along the line through the minima, with closed shells kept unpolarised. Lower electronic states were searched for at both minima's structures, and not at the other points. The points take a looser SCF tolerance than the default, which moved a test's energy by under 0.2 meV. Where the carrier leaves its orbital on the defect, the difference of the two curves is extended as a straight line. Levels have Kumagai and Oba's correction (Phys. Rev. B 89, 195205), and count from that method's own band edges. The ions beyond the cell are added, as a second vibration that a point charge displaces, to the relaxation energies, Huang–Rhys factors, light, barriers and cross-sections. Cross-sections follow Alkauskas, Yan and Van de Walle (Phys. Rev. B 90, 075202), on each method's anharmonic curves. All take HSE06's electron–phonon coupling with the bands within 26 meV of the edge, uncorrected for the cell's charge, and a point charge's Sommerfeld factor at HSE06's harmonic mean mass. That analysis is by our own code. There is no spin–orbit coupling, dispersion term, vibrational entropy or narrowing of the gap by vibrations.", "lab_check": {"result": "This kind missed most of the marks that were set before it was compared with measurements. Only its levels passed. The figures are HSE06's, mostly for Si, Ge and GaN, and no gate oxide or silicon nitride was checked.", "levels": "Passed in HSE06 and DD-r²SCAN, and missed in the other two. 55 of 57 were found, and missed by 0.13 eV on average (10% of the gap), and by up to 0.67. DD-r²SCAN's missed by 0.13, HISS's by 0.18 and r²SCAN's by 0.28. Differences within a host missed by 0.14 eV, which is 90% of their mean size, though those over 0.2 eV had the right sign in 93% of pairs. The only three in oxides (Ga₂O₃ and ZnO) were all about 0.4 eV too shallow (34 to 71% of their depth). HSE06's gaps of GaN and AlN are 8% too narrow, and the other hybrids' 5 to 16% too wide. Oxides' gaps may be further off.", "relaxation_energies": "Missed. 20 were too large by 0.17 eV on average (53% of the measured mean), as an offset and not a factor, and the other hybrids' were larger still. In GaN about 0.07 eV of that comes from how the measured ones are defined. Changes within a host were good to 28%, and those over 0.1 eV had the right sign in 96% of pairs. Ten phonon energies were 37% too low, largely as they leave out the ions beyond the cell.", "light": "Missed. All 16 energies were too low, by 0.45 eV on average (17%; DD-r²SCAN's missed by 12% and HISS's by 11%) and by up to 1.3 in ZnO, though changes over 0.2 eV within a host all had the right sign. Ten widths in GaN were within 11% on average, but their order was unreliable.", "cross_sections": "Missed badly. 30 of 44 got a value. The 16 that release under three times their relaxation energy were off by a median factor of 10, and by up to 10⁵. The other 14 were off by a median factor of about 6,000, and by up to 10¹⁰ or more, nearly all too low, as were all 7 at attractive centres.", "barriers": "Missed. The cross-sections' own had a value for only 11, which missed by 0.02 eV on average, or as much as their size. Of the 16 classical barriers on the curves, 8 were under 0.1 eV, and the rest were 0.12 to 2.3 eV. So a high barrier or a small cross-section here doesn't show that the real capture is slow."}, "known_error": "A random sample, of 69 levels of 25 defects, was repeated in HSE06 in a cell about twice as large, at one k-point. In gaps over 2 eV the levels moved by 0.3% of the gap on average, the relaxation energies by 1.5% of their mean and the barriers by 5% of theirs. In narrower gaps those were 1.3%, 7% and 27%, the last mostly in a few cases. Cross-sections typically moved under twofold, but at worst by over 10⁵ (in Ge). By the later, fuller set of those repeats, about one in nine distances between the minima, and one in seven Huang–Rhys factors, moved by 10% or more. Searching 26 crossings in all coordinates changed their barriers by about 20% of their mean, and lowered 5 by over 0.1 eV. In a small cell, VASP's HSE06 repeated 172 sums of the two relaxation energies to 0.3% of their mean in the wider gaps, and to 0.5% in the narrower. In one more it ended in another electronic state, and was 55% higher. A barrier that rests on an extended curve is rough. Searching 61 defects again, with three times the random moves, found a lower state at 7 of their 183 stable charges (4%).", "definitions": "Q is the mass-weighted distance along the straight line from the higher charge's minimum (x = 0) to the lower's (x = 1). A charge's relaxation energy is its energy at the other's structure above its own minimum. Its phonon energy is from the cell's curvature along Q about that minimum, and its Huang–Rhys factor counts the phonons in its relaxation. A barrier on the curves is the least classical energy at which the two states meet, with the carrier at its band's edge. Tunnelling or a crossing off the line can make a real activation energy far lower, and a repulsive centre's field adds to it. Marcus's is (released − λ)²/4λ, for the mean relaxation energy λ, where the two are within twofold. A capture is inverted if it releases more than the final charge's relaxation energy. Light's energies are vertical ones, between the level and that band's edge. They're given where they lie in the gap and both charges keep the carrier on the defect, and don't show that it glows. A width is at half height, for a Gaussian. It takes one vibration along the line for all those in the cell, and so is narrower than they would give wherever soft and stiff ones both take part. A cross-section is for direct capture by many phonons alone, into one final structure, and is the coefficient over √(3kT/m), with the density-of-states mass. It leaves out capture through excited or hydrogen-like states, other vibrations, Auger capture and light, so a real one can be far larger. The carrier is taken to be in its band, though many oxides trap holes by themselves. A host's atom between the sites, with an empty site beside it, has sometimes just swung aside by about 1 Å, with its bonds whole. A small v is a vacancy.", "notes_with_values_in_HSE06_unless_they_name_another_method": ["Some of these results are doubtful; see the notes after them."], "band_gap_eV": {"HSE06": 7.82, "DD-r²SCAN": 10.58, "HISS": 8.97, "r²SCAN": 6.61}, "level_above_valence_band_eV": {"HSE06": 6.42, "DD-r²SCAN": 8.24, "HISS": 7.3, "r²SCAN": 5.4}, "distance_between_the_minima_u½Å": {"HSE06": 4.71, "DD-r²SCAN": 4.87, "HISS": 4.84, "r²SCAN": 4.68}, "longest_move_of_an_atom_Å": {"HSE06": 0.54, "DD-r²SCAN": 0.55, "HISS": 0.55, "r²SCAN": 0.54}, "part_of_each_relaxation_energy_from_ions_beyond_the_cell_eV": 0.33, "states": [{"charge": 1, "net_spin_μB": 0, "structure_in_HSE06": "One P lies on a 4-fold site of Si, with 4 O at 1.52 to 1.53 Å.", "relaxation_energy_eV": {"HSE06": 3.77, "DD-r²SCAN": 4.08, "HISS": 4.04, "r²SCAN": 3.62}, "phonon_energy_meV": {"HSE06": 40, "DD-r²SCAN": 40, "HISS": 40, "r²SCAN": 40}, "Huang_Rhys_factor": {"HSE06": 89.0, "DD-r²SCAN": 96.0, "HISS": 95.0, "r²SCAN": 85.0}}, {"charge": 0, "net_spin_μB": 1, "structure_in_HSE06": "One P lies on a 4-fold site of Si, with 4 O at 1.59 to 1.67 Å.", "relaxation_is_a_rough_one_from_an_extended_curve_in": "HSE06, DD-r²SCAN, HISS and r²SCAN", "relaxation_energy_eV": {"HSE06": 4.15, "DD-r²SCAN": 4.69, "HISS": 4.65, "r²SCAN": 3.87}, "phonon_energy_meV": {"HSE06": 43, "DD-r²SCAN": 43, "HISS": 43, "r²SCAN": 42}, "Huang_Rhys_factor": {"HSE06": 92.0, "DD-r²SCAN": 100.0, "HISS": 100.0, "r²SCAN": 87.0}}], "electron_capture": {"reaction": "P_Si(+1) + e⁻ → P_Si(0)", "centre": "attractive", "energy_released_eV": {"HSE06": 1.4, "DD-r²SCAN": 2.34, "HISS": 1.68, "r²SCAN": 1.21}, "barrier_rests_on_an_extended_curve_in": "HSE06, DD-r²SCAN, HISS and r²SCAN", "Marcus's_barrier_eV": {"HSE06": 0.41, "DD-r²SCAN": 0.24, "HISS": 0.41, "r²SCAN": 0.43}, "absorbed_light_that_frees_the_carrier_eV": {"HSE06": 5.18, "DD-r²SCAN": 6.42, "HISS": 5.71, "r²SCAN": 4.82}, "doubts_on_the_cross_section": "An attractive centre often captures much faster through its hydrogen-like states.", "direct_multiphonon_cross_section_at_300_K_cm²": {"HSE06": 1.4e-19, "DD-r²SCAN": 1e-16, "HISS": 1.1e-19, "r²SCAN": 7.6e-20}, "its_range_among_the_hybrids_in_decades": 3.0, "in_HSE06": {"coupling_eV_per_u½Å": 0.11, "coupling_taken_at": "P_Si(0)", "Sommerfeld_factor_at_300_K": 25.0, "coefficient_at_300_K_cm³_per_s": 2.4e-12, "cross_section_cm²": {"150 K": 2e-23, "450 K": 1.1e-17}, "its_activation_energy_near_300_K_eV": 0.31}}, "hole_capture": {"reaction": "P_Si(0) + h⁺ → P_Si(+1)", "centre": "neutral", "energy_released_eV": {"HSE06": 6.42, "DD-r²SCAN": 8.24, "HISS": 7.3, "r²SCAN": 5.4}, "barrier_on_the_curves_eV": {"DD-r²SCAN": "over 2.5"}, "Marcus's_barrier_eV": {"HSE06": 0.38, "DD-r²SCAN": 0.85, "HISS": 0.5, "r²SCAN": 0.18}, "emitted_light_eV": {"HSE06": 2.65, "DD-r²SCAN": 4.16, "HISS": 3.26, "r²SCAN": 1.78}, "its_width_at_0_K_eV": {"HSE06": 0.85, "DD-r²SCAN": 0.88, "HISS": 0.88, "r²SCAN": 0.82}, "direct_multiphonon_cross_section_at_300_K_cm²": {"HSE06": 4e-24, "DD-r²SCAN": "under 1e-24", "HISS": "under 1e-24", "r²SCAN": 1.7e-20}, "in_HSE06": {"coupling_eV_per_u½Å": 0.0097, "coupling_taken_at": "P_Si(0)", "Sommerfeld_factor_at_300_K": 1.0, "coefficient_at_300_K_cm³_per_s": 2.3e-17, "cross_section_cm²": {"150 K": "under 1e-24", "450 K": 4.1e-23}, "its_activation_energy_near_300_K_eV": 0.12}}, "agreement_between_methods": {"the_level_lies": {"in the gap's upper half": "HSE06, DD-r²SCAN, HISS and r²SCAN"}, "the_lower_barrier_on_the_curves_is": {"the electron's": "HSE06, DD-r²SCAN and HISS", "neither, within 0.05 eV or both too high": "r²SCAN"}, "the_electron's_capture_is": {"not inverted": "HSE06, DD-r²SCAN, HISS and r²SCAN"}, "the_hole's_capture_is": {"inverted": "HSE06, DD-r²SCAN, HISS and r²SCAN"}, "range_of_λ_among_the_hybrids_as_percent_of_its_mean": 10}, "atoms_in_HSE06": {"orbital_that_takes_the_carrier": "By Löwdin's projections at x = 0.6 and one k-point, which can make like atoms differ, it has 50% on P1 (mostly p), 14% on O3 (mostly p) and 14% on O4 (mostly p), and 1% on the half of the atoms that is furthest from the defect.", "columns": "atom | place at x = 0, in Å from the defect's middle | move to x = 1, in Å | moments at x = 0 and 1, in μB | Bader charges likewise", "nearest_atoms": ["P1 | 0.00 0.00 0.00 | -0.11 -0.18 0.01 | 0.00 0.50 | 3.96 3.09", "O1 | 1.36 0.25 0.65 | -0.02 -0.11 -0.05 | 0.00 0.03 | -1.63 -1.63", "O2 | -0.46 1.30 -0.64 | -0.10 -0.07 0.08 | 0.00 0.03 | -1.63 -1.63", "O3 | -0.98 -0.46 1.07 | 0.08 0.35 0.41 | 0.00 0.17 | -1.63 -1.58", "O4 | 0.09 -1.08 -1.08 | 0.27 0.27 -0.38 | 0.00 0.17 | -1.63 -1.58", "Si1 | 1.06 -2.24 -1.80 | 0.07 0.07 -0.11 | 0.00 0.02 | 3.35 3.34", "Si2 | -2.47 -0.20 1.79 | 0.01 0.12 0.11 | 0.00 0.02 | 3.35 3.34", "O5 | -2.31 0.92 2.92 | -0.24 0.11 0.15 | 0.00 0.01 | -1.67 -1.67"]}, "curves_in_HSE06": {"columns": "x | Q in u½Å | the cell's energy in eV above its own minimum, of P_Si(+1) | of P_Si(0). Brackets mark a point that the curve leaves out, as one charge's electrons are changing their state there or before it, and a dash one that wasn't obtained.", "points": ["-0.69 | -3.27 | 2.632 | (3.770)", "-0.53 | -2.50 | 1.428 | (2.617)", "-0.36 | -1.71 | 0.624 | (1.844)", "-0.19 | -0.90 | 0.162 | (1.397)", "0.00 | 0.00 | 0.000 | (1.235)", "0.20 | 0.94 | 0.159 | (1.330)", "0.40 | 1.89 | 0.608 | (1.294)", "0.60 | 2.83 | 1.320 | 0.724", "0.80 | 3.77 | 2.273 | 0.195", "1.00 | 4.71 | 3.440 | 0.000", "1.17 | 5.52 | 4.583 | 0.144", "1.35 | 6.37 | 5.890 | 0.589", "1.55 | 7.30 | 7.398 | 1.376", "1.77 | 8.35 | 9.111 | 2.561"]}, "host_crystal": {"primitive_cell_Å": ["4.9192 0.0000 0.0000", "-2.4596 4.2602 0.0000", "0.0000 0.0000 5.4160"], "supercell_matrix": [[-2, 1, 0], [-2, -3, 0], [2, 1, 2]], "nearest_image_Å": 13, "means_over_directions_in_r²SCAN": {"optical_permittivity": 2.4, "static_permittivity": 4.5, "mean_longitudinal_optical_phonon_meV": 124}, "masses_of_one_band_and_valley_in_HSE06": {"electron": {"density_of_states": 0.49, "harmonic_mean": 0.49}, "hole": {"density_of_states": 4.2, "harmonic_mean": 3.0}}}, "notes_on_the_results": {"notes_with_values_in_HSE06_unless_they_name_another_method": ["P_Si(0) is never the lowest charge (a negative U), by at least 0.46 eV: +1 and -1 are equal at 5.96 eV from the valence band's edge.", "In DD-r²SCAN the bound on the hole's barrier holds only on this straight line. Two parabolas with the mean relaxation energy would cross at under half that height, so a bent path may be far lower.", "In DD-r²SCAN the curves leave out one or more points at or between the minima, from where the energy or slope breaks from their trend, so barriers beyond that are less sure.", "In HISS the carrier changes its orbital on the defect between the minima. The curves keep to one orbital, so barriers beyond that change are less sure.", "A level that involves a strongly relaxed state can depend on the cell. "]}, "run_times": ["HSE06 relaxation and search for lower electronic states in our DFT code, 3 runs (144 atoms): 16 to 22 s each on one H100.", "HSE06 in our DFT code: both charges' relaxations, the points of both curves, and the searches for lower electronic states (144 atoms): 136 s on one H100.", "HSE06 relaxation of the perfect supercell, and band edges in the primitive cell, in our DFT code (144 atoms): 15 s on one H200.", "HSE06 electron–phonon couplings with the band edges in our DFT code (144 atoms): 76 s on one H100.", "DD-r²SCAN in our DFT code: both charges' relaxations, the points of both curves, and the searches for lower electronic states (144 atoms): 179 s on one H100.", "DD-r²SCAN relaxation of the perfect supercell, and band edges in the primitive cell, in our DFT code (144 atoms): 14 s on one H200.", "HISS in our DFT code: both charges' relaxations, the points of both curves, and the searches for lower electronic states (144 atoms): 161 s on one H100.", "HISS relaxation of the perfect supercell, and band edges in the primitive cell, in our DFT code (144 atoms): 24 s on one H200.", "r²SCAN in our DFT code: both charges' relaxations, the points of both curves, and the searches for lower electronic states (144 atoms): 358 s on 32 vCPUs (AMD EPYC).", "r²SCAN relaxation of the perfect supercell, and band edges in the primitive cell, in our DFT code (144 atoms): 10 s on 32 vCPUs (AMD EPYC)."]}